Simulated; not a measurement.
{"formula": "CdZn4Se5", "space_group": "R3m", "property": "barrier to an atom's migration", "of": {"atom": "Se", "mechanism": "interstitial", "path": "the easiest"}, "method": {"name": "HSE06 in a supercell, on paths from nudged elastic bands in the learned potential PET-MAD", "program": "The DFT code, with UPET 0.3.1 and ASE 3.30 for the paths", "known_error": "In our tests on 21 barriers of charged defects in insulators, nearly all of them vacancies, HSE06 missed the measured one by 0.16 eV on average and was too low in 17, where r²SCAN missed by 0.13 eV; none of those defects was neutral."}, "notes": ["The barrier is the least energy, above the lowest form of one isolated interstitial, at which the hops that were found join into an endless path. The energy to make the interstitial, its binding to other defects, and zero-point motion are left out.", "The supercell has 70 atoms and repeats every 10.7 Å, with the crystal's lattice held. The supercell is neutral, but its interstitial may pass charge to the crystal's bands, and a real one may be charged. The lattice is r²SCAN's, and HSE06's own could give another barrier.", "The potential's own figures, the hops' lengths and the size corrections come from structures that the learned potential PET-MAD relaxed and DFT didn't. The potential was trained on r²SCAN.", "Each energy has its own size correction, for the strain between the defect and its periodic copies, which the potential finds in a cell of 280 atoms.", "HSE06 samples the supercell's whole zone with one special k-point.", "For such a defect a potential can be much farther from DFT than for a simple ion in a salt.", "An element's sites are numbered in the order in which the structure lists them.", "The search follows a limited number of forms and hops, and can miss a lower path.", "Fixed settings of the search for hops, unless a run says otherwise: BFGS relaxes the defect's forms to 0.015 eV/Å or for 150 steps, whichever comes first. Each hop is first relaxed halfway along, in up to 5 of the roomiest ways past the atoms in between. Only hops that may bear on a barrier, and a few more, get a band, by one of those ways. Another way gets one only if its middle lies below that band's top, so a lower way can be missed. A band starts with 5 to 9 images between its ends, and has springs of 1 eV/Å² and the improved tangent. FIRE moves it to 0.3 eV/Å or for 25 steps, and then, with its top image climbing and looser limits for the others, to 0.04 eV/Å or for 80 steps. A band that passes a resting place is split there. A top image that hasn't settled is then moved on its own, by BFGS. A hop is given up if its ends relax to other places, if over 0.12 eV/Å is left on its top image, or if an atom jumps over 2.2 Å between images. In a larger cell BFGS relaxes each form and saddle to 0.01 eV/Å or for 110 steps, with a saddle kept from moving along its unstable mode, or along its band if none is found. It counts as lost there if its fastest atom's distance to one of its 4 nearest neighbours changes by over 0.3 Å. Any band still running 120 minutes into the search is stopped, and so is any relaxation at 180 minutes.", "Fixed settings of the denser bands in PET-MAD: up to 12 hops that still have no saddle, and may decide the easiest path or the barrier that was asked for, get such bands from two starts, and keep the lower. Those have 7 to 35 images between their ends, whatever number the run has set, and springs of 5 eV/Å². FIRE moves them whole for up to 250 steps, and only then do their top images climb, by BFGS. They are given up 220 minutes into the search, and in this potential the search's other two limits on time are 180 minutes longer than usual.", "Fixed settings of DFT's correction of a hop: it takes up to 10 quasi-Newton steps, which start from the potential's force constants and move no atom over 0.2 Å. They end once the next is predicted to change the energy by under 0.02 eV, or 0.06 after the last that is allowed, and that change is added. A saddle whose first forces reach 0.15 eV/Å (rms) is also tested by a step off it, if any step is left. HSE06 takes its own such steps after the semilocal functional's, from that one's geometry and force constants wherever it has settled the cell.", "The remaining notes are on the crystal's structure and ground state.", "The gap in r²SCAN is typically 20 to 30% too narrow, by our tests."], "caution": "Some of these results are doubtful; see the notes after them.", "values": {"barrier_eV": 0.26, "path_crosses_the_crystal": "in the ab plane", "hops_calculated_in_DFT": [{"between": "form A and form A", "atoms_move_by_Å": [1.84, 1.36, 1.23], "saddle_above_the_lowest_form_eV": 0.26}], "neighbours_of_the_atom_that_moves_farthest": {"at_the_limiting_saddle": "1 Zn at 2.30 Å and 2 Cd at 3.18 to 3.26 Å", "nearest_other_atom_there": "Se at 2.56 Å", "nearest_Zn_there_had_they_not_moved": "1.70 Å"}, "size_correction_in_the_barrier_eV": -0.02, "by_the_learned_potential_alone": {"barrier_eV": 0.25, "energies_along_the_limiting_hop_without_size_correction_eV": [0.0, 0.03, 0.16, 0.28, 0.23, 0.06, 0.0], "limiting_hop_bows_by_Å": 0.3}}, "structure": {"cell": {"a": 4.061, "c": 50.14}, "sites": [["Cd", "3a", 0, 0, 0], ["Zn", "3a", 0, 0, 0.1979], ["Zn", "3a", 0, 0, 0.4018], ["Zn", "3a", 0, 0, 0.5958], ["Zn", "3a", 0, 0, 0.7998], ["Se", "3a", 0, 0, 0.0526], ["Se", "3a", 0, 0, 0.2468], ["Se", "3a", 0, 0, 0.4507], ["Se", "3a", 0, 0, 0.6445], ["Se", "3a", 0, 0, 0.8487]], "relaxed_in": "r²SCAN", "starting_structure": "a calculated one from the Alexandria database"}, "ground_state": {"method": "r²SCAN", "program": "dft", "energy_above_hull_meV_per_atom": 17, "magnetic_order": "none"}, "notes_on_the_results": {"notes": ["As the potential relaxes it, without DFT, the interstitial can rest in several forms. Form A is a pair of Se atoms 2.37 Å apart, in place of one on a site of Se1. Form B, which is 0.26 eV higher, is at (0.33, 0.16, 0.02), with 1 Cd at 2.55 Å, 2 more Cd at 3.13 Å, 2 Zn at 3.18 Å, 1 Se at 2.38 Å and 1 more Se at 3.01 Å. Form C, which is 0.36 eV higher, is a pair of Se atoms 2.40 Å apart, in place of one on a site of Se4. Form D, which is 0.42 eV higher, is a pair of Se atoms 2.35 Å apart, in place of one on a site of Se2.", "The path that was followed crosses the crystal along a, or along a like direction in a separate row. With other hops, which only the potential followed here and puts no higher than the limiting one, a path crosses the crystal in the ab plane.", "For comparison, r²SCAN by the DFT code puts the limiting saddle 0.23 eV above the same form of the interstitial, with the same correction for the cell's size, where HSE06 has 0.26.", "The interstitial and the saddle were both started with a spin, and ended with none.", "On the interstitial and the saddle as r²SCAN had relaxed them, HSE06 found forces of 0.06 and 0.06 eV/Å (rms), for which the change from relaxing, under 0.02 eV, was only estimated.", "Of 16 candidate hops, the potential has a finished band for 9. The search dropped 6 of the 16 beforehand, for lying over about 5 eV halfway or for sliding to another resting place. With no correction for the cell's size, it has the limiting hop's top at 0.28 eV. The lowest hops that this calculation left to the potential are one from form A to form A, in which 2 atoms move, but not in step, by 1.72 and 0.77 Å, with its top at 0.12 eV; one from form B to form B, of 1.98 Å along a, at 0.30 eV; one from form A to form B, in which 2 atoms move, but not in step, by 1.23 and 0.90 Å, at 0.31 eV. Those with no finished band include one from form C to form C, of 1.64 Å along a, whose roughly relaxed middle lies at 0.60 eV.", "HSE06's barrier was sought only for the easiest path. In the semilocal functional, the easiest path takes 0.23 eV, and joining hops into one network in all three directions takes 0.64 eV, by a calculation that rests partly on structures which only the potential relaxed.", "In the supercell the potential has 0.28 eV for the saddle that limits its own easiest path, and on the same structures, with no atom moved, a second potential, PET-OMat, has 0.21 eV.", "The remaining notes are on the crystal's structure and ground state.", "Another structure of this formula, one from the Materials Project in space group I-4m2, lies 8 meV per atom below the crystal."]}, "run_times": {"this_property": ["HSE06 single point (10 atoms, 25 k-points): 13 s on 16 vCPUs (AMD EPYC).", "HSE06 single point, 2 runs (71 atoms, 1 k-point, spin-polarised): 2.2 to 2.3 min each on 32 vCPUs (AMD EPYC).", "r²SCAN single point (10 atoms, 25 k-points): 7 s on 4 vCPUs (AMD EPYC).", "r²SCAN single point, 4 runs (71 atoms, 1 k-point, spin-polarised): 28 to 38 s each on 16 vCPUs (AMD EPYC), summing to 2.2 min.", "The learned potential PET-MAD, relaxations and nudged elastic bands for an interstitial's hops, then single points of the smaller cell in PET-OMat (71 atoms, at least 9 paths, minima and saddles relaxed again with 281 atoms): 6.1 min on 16 vCPUs (AMD EPYC).", "The learned potential PET-MAD, finite-difference Hessian to precondition DFT's steps, 2 runs (71 atoms): 70 to 71 s each on 4 vCPUs (AMD EPYC).", "Together these used 4.8 vCPU-hours."]}}